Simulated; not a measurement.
{"formula": "Yb2Pd3AuSi4", "space_group": "P-4m2", "property": "electric field gradients and quadrupole couplings", "method": {"name": "r²SCAN", "program": "our DFT code", "known_error": "These runs use's own PAW data, which differ from the ground state's."}, "notes": ["The gradients are for atoms at rest. Vzz is the tensor's principal value of largest size. A coupling is the size of eQVzz/h, for the isotope's tabulated quadrupole moment Q (Stone, IAEA, INDC(NDS)-0833, 2021). A site's number counts its element's sites in the structure's order.", "Spin–orbit coupling is left out, which can move the gradients at and beside Yb and Au. In our tests it moved some heavy elements' by next to nothing, and Bi's in Bi₂Se₃ by over half.", "The remaining notes are on the crystal's structure and ground state.", "r²SCAN binds trivalent Yb too weakly, by about 0.6 eV for each Yb atom beyond its usual error, and divalent YbCl₂ by 0.4, in our tests against measurement. It also puts Yb's filled 4f levels too high, which narrows the gap of a compound of divalent Yb or closes it."], "caution": "Some of these results are doubtful; see the notes after them.", "structure": {"cell": {"a": 4.181, "c": 9.916}, "sites": [["Yb", "2g", 0, 0.5, 0.2483], ["Pd", "1a", 0, 0, 0], ["Pd", "1b", 0.5, 0.5, 0], ["Pd", "1c", 0.5, 0.5, 0.5], ["Au", "1d", 0, 0, 0.5], ["Si", "2g", 0, 0.5, 0.6382], ["Si", "2g", 0, 0.5, 0.8718]], "relaxed_in": "r²SCAN", "starting_structure": "a guess, made by putting other elements into another crystal's structure, and relaxing or resizing it with learned potentials"}, "values": {"sites": {"Yb": {"Vzz_1e21_V_per_m2": null}, "Pd1": {"Vzz_1e21_V_per_m2": 1.03, "asymmetry": 0.0, "isotope": "105Pd", "quadrupole_coupling_size_MHz": 16.5, "highest_NQR_line_MHz": 4.94}, "Pd2": {"Vzz_1e21_V_per_m2": 1.35, "asymmetry": 0.0, "isotope": "105Pd", "quadrupole_coupling_size_MHz": 21.6, "highest_NQR_line_MHz": 6.48}, "Pd3": {"Vzz_1e21_V_per_m2": 0.42, "asymmetry": 0.0, "isotope": "105Pd", "quadrupole_coupling_size_MHz": 6.7, "highest_NQR_line_MHz": 2.01}, "Au": {"Vzz_1e21_V_per_m2": -0.95, "asymmetry": 0.0, "Vzz_axis": "along c", "isotope": "197Au", "quadrupole_coupling_size_MHz": 12.6, "highest_NQR_line_MHz": 6.31}, "Si1": {"Vzz_1e21_V_per_m2": -0.75, "asymmetry": 0.48}, "Si2": {"Vzz_1e21_V_per_m2": 0.58, "asymmetry": 0.12}}}, "ground_state": {"method": "r²SCAN", "program": "our DFT code", "energy_above_hull_meV_per_atom": 0, "magnetic_order": "none"}, "notes_on_the_results": {"notes": ["In 10²¹ V/m², Vzz comes out as −0.61 (asymmetry 0.95) at Yb. That isn't given as a value, since the f shell may be partly filled, and this calculation can't be relied on for which of its orbitals are filled.", "By Löwdin's projections in our DFT code, Au's d orbitals hold 9.53 electrons, and dxy + dx²−y² − (dxz + dyz)/2 − dz² is +0.02, with z along the axis of Vzz. These counts move charge from anions to cations, so they compare only between sites with like neighbours, and to about 0.03 electron. A positive imbalance makes Vzz more positive, but uneven p orbitals, which aren't counted, often outweigh it.", "The gradient at Pd1, Pd2 and Pd3 is what is left of large parts that cancel. In our repeats of gradients over 0.3 × 10²¹ V/m² that passed our other checks, our DFT code's and VASP's sizes differed by over a quarter at 3 of 36 sites of Pd.", "The gradient at Au is less sure than the known error says. Those of linear gold(I) were 11 to 38% too small, and those of square-planar gold(III) up to 1.9 mm/s off, most of all where the measured one is near zero.", "At Pd1, Pd2, Pd3, Si1 and Si2, a coarser mesh of k-points may change the gradient by up to a quarter, or by 0.04 × 10²¹ V/m² where it is small.", "Where the asymmetry is near 1, Vzz's sign and axis say little."]}, "run_times": {"this_property": ["Our DFT code, r²SCAN single point with electric field gradients (10 atoms, 2,352 k-points): 1.7 min on 4 vCPUs (Intel Xeon).", "Our DFT code, r²SCAN single point with electric field gradients on a coarser k-mesh as a check (10 atoms, 1,152 k-points): 77 s on 4 vCPUs (Intel Xeon).", "Our DFT code, r²SCAN single point (10 atoms, 576 k-points): 64 s on 4 vCPUs (Intel Xeon).", "Together these used 16 vCPU-minutes."]}}